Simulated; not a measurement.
{"formula": "Co5Ni3", "space_group": "I-4m2", "property": "magnetic moments under pressure", "method": {"name": "r²SCAN, from cells of slightly less and more volume with the shape and atoms relaxed, at 0 K", "program": "dft", "known_error": "In our tests of r²SCAN on three strongly magnetic metals, the net moment's fall with pressure was within 12% of the measured one in two of them, but three times too small in YFe₂, and in 29 crystals whose d ln m/d ln V was 1 or more, another meta-GGA found no magnetic order in half, and typically differed by a factor of two in the rest."}, "notes": ["The remaining notes are on the crystal's structure and ground state.", "r²SCAN puts the magnetic metals Cr, Fe and Co too low in energy beside many of their compounds, so one that has been made can seem unstable, most of all where that element is among its competing phases.", "r²SCAN can give a metal moments that are too large, or that the real one lacks, and can choose the wrong order."], "structure": {"cell": {"a": 3.531, "c": 13.666}, "sites": [["Co", "2a", 0, 0, 0], ["Co", "4e", 0, 0, 0.2506], ["Co", "4f", 0, 0.5, 0.1247], ["Ni", "2b", 0, 0, 0.5], ["Ni", "4f", 0, 0.5, 0.6232]], "relaxed_in": "r²SCAN", "starting_structure": "a calculated one from the Alexandria database"}, "values": {"log_moment_slope_with_log_volume": 0.43, "hydrostatic_bulk_modulus_GPa": 223}, "ground_state": {"method": "r²SCAN", "program": "dft", "energy_above_hull_meV_per_atom": 16, "magnetic_order": "ferromagnetic"}, "notes_on_the_results": {"notes": ["With 2% less and more volume (steps of 0.02 in ln V), and the shape and atoms relaxed, in the same magnetic order, the pressure changes by +4.65 and −4.25 GPa, which is a bulk modulus of 223 GPa. Each 1% of volume changes a by 0.36% and c by 0.28%.", "The integral of the spin density's size, which is 1.65 μB per atom, changes by −0.90% when squeezed and by +0.83% when stretched, so d ln m/d ln V is 0.43. The net moment changes by −0.081 and +0.069 μB per formula unit."]}, "run_times": {"this_property": ["r²SCAN relaxation in a fixed cell, 7 runs (8 atoms, 1,125 k-points, spin-polarised): from 14 s (1 step) to 27 s (3 steps) on 16 vCPUs (AMD EPYC), summing to 2.2 min."]}}